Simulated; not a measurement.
{"formula": "LiBaScSe3", "space_group": "Cmcm", "property": "band gap", "method": {"name": "HSE06, without phonons or spin–orbit coupling, but for the values that name the coupling", "program": "dft", "known_error": "In our tests on 150 semiconductors to which it gave 1 to 4 eV, HSE06 missed the measured gap by 0.3 eV on average, and was up to about 1 eV too narrow in ionic ones."}, "notes": ["The change that spin–orbit coupling makes to the gap is from HSE06 made self-consistent with it.", "In our tests on 16 gaps under 4 eV, HSE06 with the coupling was 0.2 eV narrower than measured on average, and it can be 1 eV narrower in an ionic crystal.", "Coordinates of k are in the reciprocal axes of the conventional cell."], "values": {"band_gap_eV": 1.96, "gap_type": "indirect", "valence_top_at": "Γ", "conduction_bottom_at": "zone-boundary point k = (0, 1, 0)", "least_direct_gap_eV": 2.2, "least_direct_gap_at": "zone-boundary point k = (0, 1, 0)", "band_gap_with_spin_orbit_eV": 1.84, "least_direct_gap_with_spin_orbit_eV": 2.15}, "structure": {"cell": {"a": 4.136, "b": 13.9, "c": 10.281}, "sites": [["Li", "4c", 0, 0.4707, 0.25], ["Ba", "4c", 0, 0.7463, 0.25], ["Sc", "4a", 0, 0, 0], ["Se", "4c", 0, 0.0649, 0.25], ["Se", "8f", 0, 0.3717, 0.0511]], "relaxed_in": "r²SCAN", "starting_structure": "a calculated one from the Open Quantum Materials Database"}, "ground_state": {"method": "r²SCAN", "program": "dft", "energy_above_hull_meV_per_atom": 7, "band_gap_eV": 1.49, "magnetic_order": "none"}, "run_times": {"this_property": ["HSE06 single point with band energies, 2 runs (12 atoms): 14 s (12 k-points, bands at 4 k-points) and 57 s (81 k-points, bands at 5 k-points) on 16 vCPUs (Intel Xeon).", "r²SCAN+SOC single point with band energies (12 atoms, 24 k-points, with a search for the band edges over many further k-points): 28 s on 16 vCPUs (Intel Xeon).", "HSE06+SOC single point (12 atoms, 12 k-points): 2.4 min on 16 vCPUs (Intel Xeon).", "Together these used 65 vCPU-minutes."]}}